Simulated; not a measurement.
{"formula": "CaAg4Ga2", "space_group": "P4_2/mnm", "property": "orbital make-up of the electronic states", "method": {"name": "r²SCAN, with Löwdin's projections of the states", "program": "our DFT code", "known_error": "In our tests on 61 crystals, our DFT code and VASP agreed within 0.05 eV on a centre and 1 point on a share nine times in ten, but another choice of orbitals often changes a share by 10 to 60% of itself, and typically moves a centre by 0.1 eV, or by 0.3 for an early metal's d and 0.7 for a metal's p."}, "notes": ["Our DFT code projects the states on free atoms' orbitals, made orthogonal by Löwdin's method, and our own script averages over energy, so counts and shares are approximate.", "A shell's centre is the mean energy of the middle 80% of its filled states, over all its element's atoms, and its marks are the means around their 10% and 90% points. Its count includes its share of the bonds, so a formally empty shell has one too.", "Energies are from the Fermi level, and states are counted down to −12 eV, or −17 for Ga 4s and Ga 4p. A shell may have gaps between its marks, so its centre is a mean and needn't be a level. Weight in a distant band can pull a mark far out, and the centre too.", "Densities of states are of both spins, and are converged to about 5%, except beside narrow peaks and in dips. Those at the Fermi level are averaged over about 0.1 eV, so beside a steep edge they take in its tail.", "The rest of the states lies in shells that aren't named, such as most elements' outer s, or in no orbital, as between the atoms. Most metals' empty p shells aren't projected on, so their neighbours' counts and shares take in part of that weight.", "The empty d shell of Ca is projected on for the shares, and not for the counts.", "The d shell of Ca is wide enough to take in part of the neighbours' states, so its weight at the Fermi level can be too high."], "values": {"filled_shells": {"Ag 4d": {"electrons_per_atom": 9.8, "centre_eV": -5.16, "lower_mark_eV": -6.2, "upper_mark_eV": -4.0}, "Ga 4s": {"electrons_per_atom": 1.5, "centre_eV": -6.56, "lower_mark_eV": -8.5, "upper_mark_eV": -1.7}, "Ga 4p": {"electrons_per_atom": 2.8, "centre_eV": -2.67, "lower_mark_eV": -6.0, "upper_mark_eV": -0.4}}, "states_at_the_fermi_level_per_eV_per_atom": 0.36, "mean_states_per_eV_per_atom_in_ranges_from_the_fermi_level": {"−1.5 to 0 eV": 0.35, "−0.3 to 0 eV": 0.37, "0 to 0.3 eV": 0.35, "0 to 1.5 eV": 0.36}, "shares_at_the_fermi_level_percent": {"Ga 4p": 53, "Ca 3d": 16, "Ag 4d": 10, "Ga 4s": 4, "the rest": 17}, "states_at_the_fermi_level_per_eV_per_atom_of_its_element": {"Ca 3d": 0.4, "Ag 4d": 0.063, "Ga 4s": 0.054, "Ga 4p": 0.68}}, "structure": {"cell": {"a": 8.132, "c": 4.098}, "sites": [["Ca", "2a", 0, 0, 0], ["Ag", "8i", 0.164, 0.5841, 0], ["Ga", "4f", 0.2843, 0.2843, 0]], "relaxed_in": "r²SCAN", "starting_structure": "a calculated one from the Alexandria database"}, "ground_state": {"method": "r²SCAN", "program": "our DFT code", "energy_above_hull_meV_per_atom": 49, "magnetic_order": "none"}, "notes_on_the_results": {"notes": ["Within 1.5 eV of the Fermi level the density of states, per eV and atom and averaged over about 0.1 eV, is highest (0.53) at +0.65 eV. It stays above half of that from −1.93 to +1.08 eV, which reaches beyond those 1.5 eV. Within 1.5 eV of the Fermi level it is lowest (0.19) at +1.25 eV."]}, "run_times": {"this_property": ["Our DFT code, r²SCAN single point with density of states, 2 runs (14 atoms, 225 k-points, 1,024-point k-mesh for the density of states): 29 to 43 s each on 16 vCPUs (Intel Xeon).", "Of these, the runs added for the analysis of the shells (methods run: r²SCAN) used 11 vCPU-minutes.", "Of these, the runs added for the analysis of the Fermi level (methods run: r²SCAN) used 7.7 vCPU-minutes.", "A calculation may also rest on runs that weren't added for it."]}}